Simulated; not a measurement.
{"formula": "Rb8O5", "space_group": "C2/m", "property": "band gap", "method": {"name": "HSE06, without phonons or spin–orbit coupling", "program": "dft", "known_error": "In our tests HSE06 left no gap in two magnets that are measured to have one of about 1 eV or more."}, "notes": ["The calculation keeps the crystal's symmetry, so it could miss a gap that needs orbitals or charges to order, or atoms to pair.", "The remaining notes are on the crystal's structure and ground state.", "r²SCAN+rVV10 can give a metal moments that are too large, or that the real one lacks, and can choose the wrong order."], "caution": "The crystal's structure or ground state is in some doubt; see the notes after the results.", "values": {"band_gap_eV": 0.0, "sizes_of_the_largest_moments_within_atomic_spheres_μB": {"O": 0.82}}, "structure": {"cell": {"a": 12.068, "b": 8.359, "c": 9.013, "beta": 127.01}, "sites": [["Rb", "4i", 0.0113, 0, 0.7008], ["Rb", "4i", 0.4647, 0, 0.6753], ["Rb", "8j", 0.2237, 0.2226, 0.1737], ["O", "2a", 0, 0, 0], ["O", "4h", 0, 0.2617, 0.5], ["O", "4i", 0.2862, 0, -0.0002]], "relaxed_in": "r²SCAN+rVV10", "starting_structure": "a calculated one from the Alexandria database"}, "ground_state": {"method": "r²SCAN+rVV10", "program": "dft", "energy_above_hull_meV_per_atom": 123, "band_gap_eV": 0.0, "magnetic_order": "antiferromagnetic", "kind_of_order_is_decided_in_this_method": false}, "notes_on_the_results": {"notes": ["The remaining notes are on the crystal's structure and ground state.", "The magnetic order is undecided, since the lowest states are too close to rank with confidence.", "In its magnetic order, a distortion strains the crystal by up to 0.2% and shifts atoms by up to 0.05 Å, which is averaged out in the structure that is given.", "The crystal's carriers and moments are those of holes in its anions' p bands. A functional without exact exchange spreads such holes too far, and so can a hybrid on the same symmetric structure. A real crystal would probably trap them, on single anions or in bonds between two, and not be a magnetic metal."]}, "run_times": {"this_property": ["HSE06 single point with band energies (26 atoms, 12 k-points, bands at 8 k-points, spin-polarised): 85 s on 32 vCPUs (Intel Xeon)."]}}